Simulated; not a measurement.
{"step": "CH3NHCH* → CH3NHC* + H*", "face": "Rh(111)", "about": "Part of a network of reactions for the thermal atomic layer deposition of Rh on itself. The slab was cut from the crystal at rev-vdW-DF2's lattice (a = 3.811 Å), and is 6.6 Å thick, with its lowest 50% of atoms held. In rev-vdW-DF2's tests of this slab with Cl, CO and an adatom, a finer k-mesh than the energies' moved an energy of adsorption by up to 0.01 eV (0.6%), a wider cell (where the site was the same) by 0.04 eV (2.1%), and more held layers by 0.06 eV (3.0%), where the percentages are of those energies' mean size. The clean slab has no moment in rev-vdW-DF2, but r²SCAN+rVV10 has a magnetic state that is 3 meV an atom lower, which isn't used.", "method": "Plane-wave PAW DFT in our DFT code. rev-vdW-DF2 made the structures and vibrations, from starts that learned potentials proposed, and r²SCAN+rVV10, optB88-vdW and RPBE are single points on those structures. optB88-vdW is close kin to rev-vdW-DF2, so their agreement shows little, and RPBE has no dispersion, so it binds large fragments too weakly. A star marks what is adsorbed. Each fragment is alone in its cell on a clean face, where a film that grows is crowded and rough. Energies are electronic, with no zero-point energy unless they say so. The slab is Rh64, with its lowest 32 atoms held, in a cell of 1.01 nm² by 25 Å, with a dipole correction. Its k-mesh is 2×2 shifted for structures and 3×3 shifted for energies, which are extrapolated from a Gaussian smearing of 0.2 eV. Each energy had a search for lower electronic states. rev-vdW-DF2's also tested for a magnet, and the other methods have spin only where it found one. Wavenumbers are with the slab held still, so by the reduced mass the stretch of a bond to one of its atoms is too low, by up to about half where that atom is much the lighter. Reactants and products are each at their lowest found, and apart, from runs that aren't among those timed here. Atoms count as bonded within 1.22 times the sum of their covalent radii plus 0.1 Å, and hollows of different stacking aren't told apart.", "search": "The learned potential PET-MAD began 18 scans and 40 guesses with the bonds half made, and refined the lowest, which it also tried at 24 other places. Another learned potential climbed from 32 copies of the lowest tops. DFT tried 4 of the lowest paths, and a lower one may exist. Moves between sites and conformers are taken to be faster than the step. One calculator jumped between all these structures, which is the likely cause of any warning on its trajectory's energy.", "known_errors": ["Against 15 barriers of small molecules on Ru, Rh, Ir and NiAl, derived from measurements (three are those of functionals that match molecular beams, one of them RPBE), the mean absolute error was 0.41 eV (46% of the mean size) in rev-vdW-DF2, 0.50 (55%) in r²SCAN+rVV10, 0.35 (39%) in optB88-vdW and 0.16 (18%) in RPBE. On average rev-vdW-DF2 put the 7 from the gas 0.56 eV (77%) too low, the 5 splittings on the surface 0.29 eV (31%) too low and the 3 recombinations 0.28 eV (22%) too high. In rev-vdW-DF2, 29 differences between them of over 0.2 eV (0.87 on average) were 58% off, and 86% had the right sign. So rev-vdW-DF2 missed our pass mark (0.2 eV and 25%, with differences under 50% off and 85% right in sign). RPBE met it. Trends between faces are barely tested. No measured case had a halogen, a precursor or a large ligand, or was on Mo or a silicide.", "A random 162 steps were searched again on PET-MAD alone, about three times as hard and from another seed. In rev-vdW-DF2 its top was over 0.1 eV lower (about 14% of a typical barrier) in 24, and that much higher in 11. Only 10 of the lower ones were converged saddles that lead to the products, and those were at most 0.5 eV lower.", "As a test of the program alone, VASP made r²SCAN+rVV10 single points on the same structures for 1099 steps of smaller fragments without spin. Its barriers differed from our DFT code's by a mean 0.004 eV (0.6% of their mean size), and by at most 0.03."], "outcome": "The top is a saddle that was converged on DFT's forces, with a negative curvature along its mode. DFT relaxations from its two sides gave the structures before and after it. Those could stop at 0.05 eV/Å, so either may be a shelf and no true minimum.", "top_above_the_reactants_eV": {"rev-vdW-DF2": 0.5, "r²SCAN+rVV10": 0.46, "optB88-vdW": 0.59, "RPBE": 0.49, "range": "0.13 eV, 25% of their mean size (0.13 eV without RPBE)"}, "reaction_energy_eV": {"rev-vdW-DF2": -0.47, "r²SCAN+rVV10": -0.51, "optB88-vdW": -0.4, "RPBE": -0.59, "range": "0.19 eV, 39% of their mean size (0.11 eV without RPBE)", "signs": "agree"}, "rates": {"about": "By transition-state theory, at kT/h over the highest in free energy of the top and the two sides, with no tunnelling, diffusion or count of equivalent paths. Where two fragments meet, a constant is per site, and is to be multiplied by both coverages. The adsorbate's atoms vibrate harmonically on a rigid slab, with imaginary modes and those under 50 cm⁻¹ raised to that, which understates the entropy of what is loosely bound.", "°C": [200, 300, 400], "forward": {"rev-vdW-DF2_zero_point_change_to_the_top_eV": -0.14, "rev-vdW-DF2_prefactor_over_the_top_at_300_°C_per_s": "4.9e+13", "log10_rate_constant_per_s": {"rev-vdW-DF2": [9.8, 10.6, 11.1], "r²SCAN+rVV10": [10.2, 10.9, 11.4], "optB88-vdW": [8.9, 9.8, 10.4], "RPBE": [9.9, 10.7, 11.2], "range": [1.3, 1.1, 1.0], "range_without_RPBE": [1.3, 1.1, 1.0]}}, "backward": {"rev-vdW-DF2_zero_point_change_to_the_top_eV": 0.01, "rev-vdW-DF2_prefactor_over_the_top_at_300_°C_per_s": "2.9e+12", "log10_rate_constant_per_s": {"rev-vdW-DF2": [2.1, 3.9, 5.2], "r²SCAN+rVV10": [2.0, 3.9, 5.2], "optB88-vdW": [1.8, 3.7, 5.0], "RPBE": [0.8, 2.9, 4.3], "range": [1.3, 1.0, 0.9], "range_without_RPBE": [0.3, 0.2, 0.2]}}}, "in_rev-vdW-DF2": {"apart": {"CH3NHCH*": "C to 2 Rh; N to 1 Rh", "CH3NHC*": "C to 3 Rh", "H*": "H to 3 Rh"}, "along_the_path": {"before": {"eV_against_the_top_on_the_structures_mesh": -0.46, "parting_C1–H2_Å": 1.11, "bonded": "C to 2 Rh; N to 1 Rh"}, "top": {"eV_against_the_top_on_the_structures_mesh": 0.0, "parting_C1–H2_Å": 1.39, "bonded": "C to 3 Rh; H to 1 Rh; N to 1 Rh"}, "after": {"eV_against_the_top_on_the_structures_mesh": -0.98, "parting_C1–H2_Å": 3.14, "bonded": "C to 3 Rh; H to 3 Rh"}}, "at_the_top": {"bonds_to_the_slab_Å": {"C1–Rh(s)": [1.97, 2.01, 2.09], "H2–Rh(s)": [1.68], "N3–Rh(s)": [2.37]}, "own_bonds_Å": {"C1–H2": 1.39, "C1–N3": 1.39, "N3–H4": 1.02, "N3–C5": 1.47, "C5–H6": 1.1, "C5–H7": 1.1, "C5–H8": 1.1}, "bader_charge_e": -0.06, "bader_charges_e": {"C1": 0.11, "H2": 0.01, "N3": -1.04, "H4": 0.41, "C5": 0.32, "H6": 0.04, "H7": 0.03, "H8": 0.05}, "work_function_eV": {"clean": 5.43, "with_it": 4.32}, "d_band_centre_of_the_bonded_atoms_when_clean_eV": -1.77, "largest_move_of_a_slab_atom_Å": 0.12, "wavenumbers_cm-1": "485i 63 107 140 202 246 325 498 545 601 758 944 1090 1116 1207 1379 1400 1426 1445 1781 2928 3002 3041 3411", "structure_Å": "C1 0.00 0.00 1.31; H2 1.01 -0.86 1.72; N3 -0.11 0.94 2.33; H4 -1.06 1.14 2.62; C5 0.95 1.22 3.30; H6 0.81 2.22 3.71; H7 0.94 0.47 4.11; H8 1.92 1.18 2.78; Rh(s) -1.37 -0.74 0.10; Rh(s) 0.02 1.68 0.08; Rh(s) 1.43 -0.73 0.10"}}, "run_times": ["a search for a fragment's poses with the learned potential PET-MAD (72 atoms): 712 s on 16 vCPUs (Intel Xeon).", "a search for a step's saddles with the learned potential PET-MAD (72 atoms): 1,219 s on 16 vCPUs (AMD EPYC).", "rev-vdW-DF2 search for a saddle and its ends in our DFT code, with the learned potential PET-MAD choosing the steps, 2 runs (72 atoms): 1,375 to 1,386 s each on 16 vCPUs (Intel Xeon).", "rev-vdW-DF2 relaxation of a slab in our DFT code (64 atoms): 27 s on 16 vCPUs (AMD EPYC).", "rev-vdW-DF2 single point on a slab in our DFT code, with a search for lower electronic states, 3 runs (64 to 72 atoms): 18 to 326 s each on 16 vCPUs (AMD EPYC).", "r²SCAN+rVV10 single point on a slab in our DFT code, with a search for lower electronic states, 2 runs (64 to 72 atoms): 101 to 327 s each on 16 vCPUs (AMD EPYC, Intel Xeon).", "optB88-vdW single point on a slab in our DFT code, with a search for lower electronic states, 2 runs (64 to 72 atoms): 40 to 74 s each on 16 vCPUs (AMD EPYC, Intel Xeon).", "RPBE single point on a slab in our DFT code, with a search for lower electronic states, 2 runs (64 to 72 atoms): 29 to 45 s each on 16 vCPUs (AMD EPYC).", "searches for saddles and their ends with a learned potential, and not DFT (72 atoms): 21 s on one shared H100.", "rev-vdW-DF2 force constants of an adsorbate by finite differences in our DFT code, 2 runs (72 atoms): 485 to 545 s each on 16 vCPUs (Intel Xeon)."]}